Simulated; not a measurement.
{"material": "amorphous B₅₉H₄₁ at 1.688 g/cm³", "family": "covalent amorphous films", "design": {"base": "B", "second": "H", "second_percent": 41, "third": null, "third_percent": 0, "fourth": null, "fourth_percent": 0, "packing": 89}, "nominal_atomic_percent": {"B": 59.0, "H": 41.0}, "method": "One cell of this glass, which learned potentials quenched from the melt and DFT then relaxed. One cell's values scatter about the glass's. Springs hindered gas molecules from forming while it was hot, and where there is Si they also hinder any O from bonding to C or H. The density is an input. So fast a quench leaves far more dangling bonds than a real film has, and the composition may really crystallise or unmix. VASP then calculated the cells in r²SCAN+rVV10 at one k-point, without spin. A cell counts as relaxed if no force is over 0.15 eV/Å. A learned potential proposes how the ions follow a strain or a field, and directions in which it slides are pinned. That can leave one cell's modulus a fifth too high. The moduli are Voigt's averages, an upper bound. Neighbours are counted within 0.4 Å of the sum of their covalent radii but not across four-membered rings, and their means are over the atoms other than hydrogen. The mean bond length averages each kind of bond's median, and leaves out bonds to hydrogen. The formation energy is from the elements' crystals and molecules, whose runs had their own cutoff and k-meshes, with no correction. The electrons' responses are plain r²SCAN's. The spectrum is of independent electrons on a finer mesh, with the empty bands raised by HSE06's shift. The index is at 633 nm, from ε∞ in a finite field, with that spectrum's dispersion. A defect's absorption can pull a cell's index below √ε∞.", "check_against_measurements": {"summary": "Against measurements on deposited films, at their measured densities, this method's mean error, and its root-mean-square error in a change, were: Young's modulus 15% high and 31% (9 cases, and 4 with no value); index 31% high and 76% (10 cases, and 7 with no value); dielectric constant κ 4% low and 23% (13 cases, and 1 with no value). Over amorphous materials of all sorts, they were 1% high and 2% for 50 bond lengths, and 1% high and 13% for 53 coordination numbers. The index did no better than predicting no change. No formation energy or thermal conductivity was compared.", "properties": {"Young's modulus": {"bar": "missed, with an error in a change of 31%, against a bar of 22% and 143% for predicting no change", "least_change_taken_as_resolved": "37%"}, "dielectric constant κ": {"bar": "missed, with an error in a change of 23%, against a bar of 15% and 40% for predicting no change", "least_change_taken_as_resolved": "27%"}, "mean bond length": {"bar": "missed, with an error in a change of 2.7% among films, against a bar of 2% and 22% for predicting no change", "least_change_taken_as_resolved": "4%"}, "mean coordination number": {"bar": "missed, with an error in a change of 13% (15% among films), against a bar of 10% and 69% for predicting no change", "least_change_taken_as_resolved": "17%"}}, "failed": {"refractive index": "an error in a change of 76%, against a bar of 3.5% and 18% for predicting no change"}}, "atoms_in_the_cell": {"B": 84, "H": 58}, "density_g_per_cm3": 1.688, "youngs_modulus_gpa": 123.313, "mean_coordination": 6.214, "mean_bond_length_angstrom": 1.777, "formation_energy_ev_per_atom": 0.025, "pressure_gpa": 8.41, "bulk_modulus_gpa": 92.733, "shear_modulus_gpa": 48.23, "hse06_gap_between_levels_at_gamma_ev": 0.658, "failures": ["It gave no response to a field. The electrons didn't reach self-consistency."], "structure_from_the_learned_potential": {"cubic_cell_side_angstrom": 9.833, "positions_angstrom": {"B": [[9.782, 5.925, 5.999], [9.819, 4.091, 6.436], [1.876, 2.888, 3.195], [9.092, 8.171, 7.92], [0.872, 4.644, 5.133], [0.954, 7.832, 8.398], [9.271, 1.655, 1.791], [5.006, 1.587, 7.194], [2.679, 2.312, 4.733], [9.205, 1.299, 6.056], [6.865, 9.413, 9.422], [3.862, 7.665, 2.527], [6.156, 0.333, 7.944], [4.869, 2.651, 0.094], [5.48, 1.526, 1.321], [5.865, 5.547, 2.279], [3.86, 7.862, 4.445], [1.406, 1.319, 3.784], [9.273, 9.556, 2.275], [1.041, 6.019, 8.704], [5.34, 8.944, 8.926], [2.071, 0.796, 5.295], [9.572, 6.786, 1.559], [5.311, 4.792, 3.817], [4.52, 2.927, 8.187], [8.056, 8.191, 9.445], [3.915, 9.416, 9.62], [4.682, 5.209, 5.4], [8.431, 0.37, 4.863], [4.083, 5.625, 2.533], [8.18, 6.634, 7.931], [2.266, 4.03, 4.397], [4.75, 8.952, 3.407], [0.697, 5.778, 0.586], [6.903, 0.746, 0.843], [0.466, 2.436, 7.057], [7.973, 7.152, 1.069], [8.197, 2.372, 2.881], [0.864, 7.548, 0.381], [2.988, 6.567, 3.618], [6.519, 8.313, 3.427], [7.792, 9.431, 3.442], [6.88, 6.26, 3.556], [9.189, 8.356, 1.057], [2.916, 0.789, 9.023], [8.127, 5.102, 8.817], [5.033, 6.783, 1.493], [3.531, 5.075, 4.173], [3.366, 1.752, 7.671], [5.458, 8.502, 4.867], [9.481, 5.261, 7.726], [3.453, 6.395, 5.285], [8.655, 5.473, 0.713], [0.966, 9.511, 3.312], [7.826, 0.801, 2.215], [0.899, 0.889, 2.162], [1.788, 3.645, 6.212], [5.624, 6.559, 9.261], [3.876, 1.154, 0.642], [9.756, 4.719, 9.344], [9.353, 8.977, 4.085], [5.408, 8.365, 1.975], [6.62, 7.127, 2.048], [8.669, 2.898, 6.117], [0.687, 4.075, 3.533], [7.322, 6.494, 9.492], [4.132, 0.055, 7.88], [6.258, 5.687, 5.107], [7.331, 1.252, 3.863], [0.907, 0.755, 6.518], [0.388, 0.418, 4.888], [0.092, 6.821, 7.402], [9.169, 3.868, 4.741], [8.678, 2.119, 4.569], [6.617, 2.342, 0.254], [5.112, 6.945, 5.733], [7.342, 1.198, 9.025], [9.738, 8.801, 9.363], [0.135, 2.418, 3.246], [6.651, 7.328, 4.927], [5.941, 2.057, 8.539], [2.17, 1.955, 6.528], [5.437, 9.563, 0.774], [3.24, 2.437, 9.273]], "H": [[5.356, 1.887, 2.437], [2.152, 5.684, 8.444], [0.128, 0.124, 9.368], [2.686, 6.511, 6.173], [5.278, 7.695, 8.614], [7.219, 3.289, 0.574], [1.89, 7.883, 0.844], [6.99, 5.08, 5.797], [2.466, 2.955, 2.175], [8.002, 5.906, 3.471], [8.672, 8.879, 7.098], [4.616, 4.052, 7.872], [8.414, 1.421, 8.592], [8.861, 6.227, 5.35], [1.792, 0.476, 9.114], [2.402, 3.186, 9.643], [8.29, 4.657, 1.485], [1.561, 0.881, 1.207], [5.045, 5.827, 8.531], [3.243, 8.502, 0.072], [5.611, 3.653, 3.675], [7.332, 4.276, 8.534], [6.662, 9.779, 6.957], [1.739, 8.64, 3.283], [0.389, 2.426, 8.231], [0.431, 4.875, 2.731], [1.976, 8.261, 8.002], [7.364, 6.741, 7.101], [2.948, 8.097, 1.933], [5.562, 9.443, 5.552], [4.37, 0.237, 3.381], [3.027, 8.522, 4.932], [1.054, 5.924, 5.282], [3.86, 2.223, 4.624], [6.268, 1.524, 4.297], [3.309, 1.153, 1.671], [0.954, 9.721, 7.291], [4.605, 6.581, 0.303], [3.764, 9.134, 7.043], [7.584, 3.037, 6.575], [9.832, 6.681, 2.701], [2.848, 9.772, 5.29], [6.291, 4.678, 1.612], [4.788, 3.705, 0.636], [2.482, 4.268, 6.937], [9.46, 7.876, 4.478], [1.837, 6.69, 3.398], [9.338, 2.066, 0.688], [7.674, 3.396, 2.642], [7.583, 7.645, 5.559], [5.066, 7.228, 6.872], [0.276, 3.615, 9.539], [3.489, 4.955, 1.745], [8.284, 4.49, 4.31], [1.55, 5.224, 1.182], [4.638, 4.425, 6.267], [5.334, 1.715, 6.069], [8.192, 0.417, 6.177]]}}, "structure_relaxed_by_dft": {"cubic_cell_side_angstrom": 9.833, "positions_angstrom": {"B": [[9.748, 5.842, 6.056], [0.021, 4.01, 6.438], [1.854, 2.94, 3.151], [9.056, 8.143, 7.942], [0.863, 4.629, 5.144], [0.992, 7.733, 8.51], [9.172, 1.726, 1.759], [4.982, 1.605, 7.215], [2.586, 2.374, 4.812], [9.172, 1.187, 6.111], [6.857, 9.452, 9.414], [3.87, 7.692, 2.559], [6.169, 0.357, 7.947], [4.735, 2.672, 0.173], [5.358, 1.516, 1.313], [5.847, 5.515, 2.239], [3.944, 7.844, 4.475], [1.286, 1.41, 3.803], [9.221, 9.65, 2.276], [1.067, 5.892, 8.595], [5.342, 8.944, 8.931], [2.03, 0.789, 5.224], [9.674, 6.874, 1.547], [5.306, 4.735, 3.741], [4.439, 2.932, 8.218], [8.06, 8.282, 9.485], [3.909, 9.365, 9.605], [4.744, 5.13, 5.349], [8.384, 0.31, 4.873], [4.076, 5.641, 2.532], [8.147, 6.644, 7.965], [2.257, 4.073, 4.368], [4.839, 8.971, 3.443], [0.814, 5.937, 0.505], [6.821, 0.802, 0.879], [0.439, 2.321, 7.08], [8.06, 7.222, 1.096], [8.107, 2.419, 2.902], [0.876, 7.769, 0.491], [3.011, 6.61, 3.667], [6.555, 8.31, 3.387], [7.791, 9.432, 3.422], [6.983, 6.17, 3.449], [9.204, 8.457, 1.055], [2.888, 0.725, 9.039], [8.133, 5.113, 8.884], [4.972, 6.775, 1.487], [3.543, 5.078, 4.151], [3.331, 1.703, 7.664], [5.574, 8.465, 4.866], [9.456, 5.199, 7.752], [3.54, 6.378, 5.295], [8.737, 5.518, 0.736], [0.934, 9.574, 3.297], [7.773, 0.846, 2.225], [0.821, 1.042, 2.158], [1.857, 3.601, 6.11], [5.597, 6.548, 9.313], [3.776, 1.131, 0.65], [9.822, 4.749, 9.36], [9.349, 8.942, 4.054], [5.426, 8.345, 1.957], [6.572, 7.08, 2.023], [8.731, 2.826, 6.098], [0.704, 4.173, 3.477], [7.283, 6.506, 9.637], [4.161, 0.05, 7.868], [6.326, 5.61, 5.046], [7.347, 1.251, 3.888], [0.929, 0.676, 6.535], [0.335, 0.393, 4.901], [0.077, 6.79, 7.443], [9.205, 3.778, 4.671], [8.924, 1.969, 4.525], [6.51, 2.388, 0.277], [5.217, 6.903, 5.7], [7.28, 1.263, 9.059], [9.743, 8.845, 9.333], [0.096, 2.552, 3.14], [6.741, 7.241, 4.851], [5.904, 2.144, 8.536], [2.124, 1.902, 6.529], [5.432, 9.564, 0.777], [3.155, 2.39, 9.271]], "H": [[5.26, 1.873, 2.437], [2.138, 5.525, 8.24], [0.087, 0.175, 9.215], [2.808, 6.476, 6.231], [5.304, 7.687, 8.617], [7.097, 3.334, 0.64], [1.841, 8.207, 0.973], [7.09, 5.005, 5.712], [2.488, 2.893, 2.157], [8.1, 5.794, 3.375], [8.709, 8.843, 7.068], [4.48, 4.079, 7.951], [8.349, 1.512, 8.62], [8.826, 6.072, 5.371], [1.768, 0.396, 9.119], [2.293, 3.149, 9.565], [8.39, 4.733, 1.548], [1.527, 1.054, 1.238], [5.026, 5.809, 8.575], [3.294, 8.397, 0.022], [5.535, 3.577, 3.613], [7.326, 4.29, 8.614], [6.721, 9.829, 6.972], [1.806, 8.801, 3.247], [0.322, 2.334, 8.251], [0.501, 5.033, 2.728], [1.997, 8.176, 8.062], [7.265, 6.729, 7.184], [3.006, 8.246, 2.003], [5.666, 9.377, 5.6], [4.443, 0.254, 3.437], [3.164, 8.541, 5.022], [1.068, 5.922, 5.438], [3.758, 2.237, 4.641], [6.332, 1.565, 4.412], [3.209, 1.043, 1.673], [1.03, 9.636, 7.297], [4.521, 6.657, 0.296], [3.85, 9.133, 6.998], [7.617, 2.919, 6.51], [0.067, 6.758, 2.697], [2.822, 9.794, 5.026], [6.243, 4.69, 1.496], [4.583, 3.71, 0.734], [2.548, 4.2, 6.853], [9.479, 7.828, 4.42], [1.853, 6.779, 3.483], [9.227, 2.147, 0.659], [7.541, 3.426, 2.723], [7.694, 7.553, 5.478], [5.22, 7.149, 6.851], [0.344, 3.658, 9.624], [3.446, 4.991, 1.756], [8.263, 4.356, 4.324], [1.689, 5.419, 1.114], [4.734, 4.282, 6.164], [5.327, 1.734, 6.09], [8.108, 0.363, 6.184]]}}, "run_times": ["melt and quenches on learned NEPs in LAMMPS, and an anneal on PET-MAD-S 1.6, 6 runs (138 to 142 atoms): 10,803 to 11,289 s each on 4 vCPUs (AMD EPYC).", "r²SCAN+rVV10 relaxation in VASP, 6 runs (138 to 142 atoms): 597 to 2,754 s each on 16 vCPUs (AMD EPYC, Intel Xeon).", "r²SCAN response to a field in VASP, with no result, 2 runs: 2,338 to 2,545 s each on 16 vCPUs (AMD EPYC).", "r²SCAN+rVV10 elastic constants in VASP, 5 runs (138 to 142 atoms): 853 to 1,270 s each on 16 vCPUs (AMD EPYC, Intel Xeon).", "HSE06 levels in VASP, 4 runs (138 to 142 atoms): 64 to 79 s each on 16 vCPUs (AMD EPYC, Intel Xeon).", "r²SCAN optical spectrum in VASP, 4 runs (138 to 142 atoms): 212 to 286 s each on 16 vCPUs (AMD EPYC, Intel Xeon).", "r²SCAN response to a field in VASP, 2 runs (138 to 142 atoms): 652 to 950 s each on 16 vCPUs (AMD EPYC).", "r²SCAN+rVV10 force constants in VASP, with no result: 423 s on 16 vCPUs (AMD EPYC).", "r²SCAN+rVV10 elastic constants in VASP, with no result: 506 s on 16 vCPUs (AMD EPYC).", "r²SCAN+rVV10 force constants in VASP (142 atoms): 1,036 s on 16 vCPUs (AMD EPYC)."]}